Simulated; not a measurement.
{"formula": "Mn3Fe9Co", "space_group": "P1", "property": "relaxed structure and formation energy", "method": {"name": "r²SCAN", "program": "dft", "known_error": "On magnetic metals in our tests, it missed measured formation enthalpies by 0.08 eV per atom and volumes by 2% on average. Its competing phases and elements may have used any of our builds. Put on one zero, their energies agreed within 0.13 meV per atom in nine of ten, but about one magnetic run in fifty ended in another state."}, "notes": ["A learned potential took the relaxation's first steps, and DFT finished it. No distortion of lower symmetry was looked for, except any that an order of spins or orbitals brings, so the crystal may be unstable against one.", "The hull is built from a list of measured and predicted phases of these elements, in the same method. Most of those were relaxed by a learned potential and then loosely by DFT, which in a few left the potential's cell as it was.", "In our tests the cohesive energies of 22 transition metals missed by 0.4 eV per atom on average, and a compound carries its elements' errors in proportion.", "The states at the Fermi level are averaged over about 0.1 eV.", "A label such as Mn1 counts that element's sites, in the structure's order.", "The formation energy is relative to antiferromagnetic δ-Mn (lower in r²SCAN than its usual form), ferromagnetic bcc Fe and ferromagnetic fcc Co (lower in r²SCAN than its usual form).", "Our list of phases has no other structure of this formula, so none was compared.", "r²SCAN puts the magnetic metals Cr, Fe and Co too low in energy beside many of their compounds, so one that has been made can seem unstable, most of all where that element is among its competing phases. In our tests, the formation energies of CoSb, Co₂P, Zr₂Co, HfCo₂, FeGe, FeSi and Cr₃Si lay about 0.1 to 0.2 eV per atom above measured ones, but those of Pt's alloys with Cr or Fe (CrPt₃, FePt, FePt₃ and Fe₃Pt) lay about as far below.", "r²SCAN can give a metal moments that are too large, or that the real one lacks, and can choose the wrong order."], "structure": {"cell": {"a": 2.509, "b": 8.448, "c": 8.544, "alpha": 118.23, "beta": 95.84, "gamma": 95.53}, "sites": [["Mn", "1a", 0, 0, 0], ["Mn", "1a", 0.1955, 0.5324, 0.1517], ["Mn", "1a", 0.595, 0.7666, 0.0757], ["Fe", "1a", 0.0553, 0.8476, 0.3916], ["Fe", "1a", 0.139, 0.6836, 0.7581], ["Fe", "1a", 0.4049, 0.2305, 0.918], ["Fe", "1a", 0.4376, 0.0813, 0.3168], ["Fe", "1a", 0.5107, 0.918, 0.6908], ["Fe", "1a", 0.6737, 0.6122, 0.4602], ["Fe", "1a", 0.743, 0.4528, 0.834], ["Fe", "1a", 0.7982, 0.3027, 0.2345], ["Fe", "1a", 0.9114, 0.1504, 0.6118], ["Co", "1a", 0.2851, 0.3827, 0.538]], "relaxed_in": "r²SCAN", "before_relaxation": {"source": "a calculated one from the Alexandria database", "space_group": "P1", "cell": {"a": 2.444, "b": 8.356, "c": 8.391, "alpha": 118.92, "beta": 95.68, "gamma": 95.46}, "sites": [["Mn", "1a", 0, 0, 0], ["Mn", "1a", 0.2407, 0.5457, 0.1496], ["Mn", "1a", 0.6222, 0.7729, 0.0742], ["Fe", "1a", 0.083, 0.8501, 0.3818], ["Fe", "1a", 0.1608, 0.6954, 0.7667], ["Fe", "1a", 0.3893, 0.2355, 0.9225], ["Fe", "1a", 0.4673, 0.0803, 0.305], ["Fe", "1a", 0.5426, 0.9271, 0.6918], ["Fe", "1a", 0.6951, 0.618, 0.4571], ["Fe", "1a", 0.7719, 0.4662, 0.8438], ["Fe", "1a", 0.8516, 0.3107, 0.2268], ["Fe", "1a", 0.9308, 0.1585, 0.6132], ["Co", "1a", 0.3126, 0.3882, 0.5353]]}}, "values": {"formation_energy_eV_per_atom": 0.051, "energy_above_hull_meV_per_atom": 103, "cohesive_energy_eV_per_atom": 4.29, "band_gap_eV": 0.0, "states_at_fermi_level_per_eV_per_atom": 0.64, "unenhanced_sommerfeld_coefficient_mJ_per_K2_per_mol_of_atoms": 1.5, "density_g_per_cm3": 7.7, "volume_Å3_per_atom": 12.04, "magnetic_order": "ferrimagnetic", "kind_of_order_is_decided_in_this_method": true, "net_moment_μB_per_formula_unit": 28.66, "dimensions_of_bonding": 3, "is_polar": true, "nearest_neighbours_Å": {"Fe–Fe": 2.42, "Fe–Co": 2.43, "Mn–Mn": 2.51}, "neighbours": {"Mn1 and Mn2": "4 Mn (3 at 2.51 and 1 at 2.85 to 2.86 Å) and 10 Fe at 2.52 to 3.00 Å", "Mn3": "6 Mn (4 at 2.51, 1 at 2.85 and 1 at 2.86 Å) and 8 Fe (4 at 2.56 to 2.58 and 4 at 2.94 to 2.98 Å)", "Fe1": "10 Fe (6 at 2.45 to 2.51 and 4 at 2.86 to 2.88 Å) and 4 Mn (2 at 2.56 and 2 at 2.96 Å)", "Fe2 and Fe7": "2 Co (1 at 2.43 and 1 at 2.83 to 2.86 Å), 8 Fe (5 at 2.42 to 2.51 and 3 at 2.84 to 2.90 Å) and 4 Mn (2 at 2.56 to 2.58 and 2 at 2.95 to 2.99 Å)", "Fe3": "9 Fe (6 at 2.42 to 2.54 and 3 at 2.84 to 2.98 Å) and 4 Mn at 2.52 to 2.85 Å", "Fe4": "8 Fe at 2.42 to 2.88 Å, 2 Co at 2.45 and 2.86 Å and 4 Mn (2 at 2.55 to 2.58 and 2 at 2.94 to 3.00 Å)", "Fe5": "11 Fe (7 at 2.44 to 2.52 and 4 at 2.86 to 2.87 Å) and 2 Mn at 2.53 and 2.87 Å", "Fe6": "10 Fe (6 at 2.45 to 2.51 and 4 at 2.84 to 2.94 Å), 2 Co at 2.48 and 2.85 Å and 2 Mn at 2.52 and 2.88 Å", "Fe8": "7 Fe (5 at 2.42 to 2.54 and 2 at 2.86 to 2.94 Å), 2 Co at 2.49 and 2.83 Å and 4 Mn at 2.52 to 2.86 Å", "Fe9": "12 Fe at 2.44 to 2.87 Å and 2 Co at 2.46 and 2.88 Å", "Co": "12 Fe (6 at 2.43 to 2.49 and 6 at 2.83 to 2.88 Å) and 2 Co at 2.51 Å"}, "lowest_mixture_of_other_formulas": [{"formula": "Fe", "share_of_atoms": 0.692}, {"formula": "Mn2Co", "space_group": "I4/mmm", "share_of_atoms": 0.231, "formation_energy_eV_per_atom": -0.227, "structure_is_from": "our own calculations"}, {"formula": "Mn", "share_of_atoms": 0.077}], "energy_above_that_mixture_meV_per_atom": 103}, "run_times": {"relaxation_and_ground_state": ["The learned potential PET-OMat, first guess at the structure, which DFT may not use (13 atoms): 9 s on 4 vCPUs (AMD EPYC).", "r²SCAN single point, with its SCF unconverged, 3 runs (13 atoms, spin-polarised): from 8.7 min (84 k-points) to 61 min (320 k-points, light settings) on 4 vCPUs, summing to 91 min.", "r²SCAN single point, with its SCF unconverged, 3 runs (13 atoms, 320 k-points, spin-polarised, light settings): 6.0 to 11 min each on 16 vCPUs (AMD EPYC), summing to 24 min.", "r²SCAN single point, 3 runs (spin-polarised): from 36 s (26 atoms, 180 k-points, light settings) to 2.5 min (13 atoms, 320 k-points, light settings) on one H100 GPU, summing to 4.1 min.", "r²SCAN single point, 4 runs (13 atoms, 320 k-points, spin-polarised, light settings): 2.9 to 5.6 min each on 32 vCPUs (AMD EPYC), summing to 17 min.", "r²SCAN relaxation, 5 runs (spin-polarised): from 65 s (13 atoms, 288 k-points, 5 steps) to 3.6 min (13 atoms, 256 k-points, 10 steps) on 16 vCPUs, summing to 13 min.", "r²SCAN single point, 13 runs (spin-polarised): from 86 s (13 atoms, 320 k-points, light settings) to 6.9 min (13 atoms, 660 k-points) on 4 vCPUs, summing to 40 min.", "r²SCAN single point, 30 runs (spin-polarised): from 28 s (13 atoms, 320 k-points, light settings) to 3.5 min (26 atoms, 160 k-points, light settings) on 16 vCPUs, summing to 37 min.", "r²SCAN single point, 2 runs (spin-polarised, light settings): 5 s (26 atoms, 180 k-points) and 5 s (13 atoms, 320 k-points) on one H100 GPU.", "r²SCAN single point with band energies, 3 runs (13 atoms, 660 k-points, bands at 254 k-points, spin-polarised): 8 to 9 s each on one H100 GPU, summing to 25 s.", "Together these used 37 vCPU-hours and 4.7 min of an H100."]}}